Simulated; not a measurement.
{"material": "amorphous Sn₆₅Zn₃₅ oxide", "nominal_atomic_percent": {"O": 62.26, "Sn": 24.53, "Zn": 13.21}, "how_its_cells_were_made": "The learned potential PET-MAD-S 1.6 cooled 6 melts of about 98 atoms (starting temperature 3200 to 4000 K) at 72 to 210 K/ps, with its pressure corrected to DFT's, to 45% of their starting temperature, and then to 300 K in a few ps. VASP, in r²SCAN+rVV10 without spin, then relaxed each glass's atoms and volume at 0 K. Springs kept the hot anions from pairing. So fast a quench leaves more disorder than a real glass has, and the composition may really crystallise or unmix.", "cell": "Number 6 of 6. One cell's values scatter about the glass's.", "atoms_in_the_cell": {"O": 61, "Sn": 24, "Zn": 13}, "structure": {"method": "A learned potential's quench, last relaxed in r²SCAN+rVV10 by our DFT code.", "cubic_cell_side_angstrom": 10.709, "positions_angstrom": {"O": [[10.09, 6.71, 7.99], [4.64, 6.24, 9.19], [3.61, 6.09, 0.98], [8.65, 9.23, 6.99], [0.02, 9.37, 4.92], [7.81, 0.68, 8.89], [0.65, 8.6, 10.24], [5.92, 8.75, 7.87], [2.65, 1.26, 9.38], [2.77, 3.44, 2.85], [9.34, 4.98, 2.59], [6.51, 7.82, 10.6], [2.3, 0.61, 3.86], [3.83, 3.58, 0.28], [3.39, 7.12, 6.56], [8.68, 8.78, 9.61], [1.09, 5.25, 0.12], [5.6, 3.17, 2.92], [1.82, 10.04, 1.4], [3.98, 2.26, 5.26], [6.29, 5.47, 1.94], [9.59, 4.45, 5.78], [2.52, 4.53, 5.63], [2.95, 4.13, 8.21], [1.34, 2.14, 6.32], [7.28, 6.3, 7.45], [8.22, 3.36, 7.78], [9.86, 0.48, 10.6], [8.7, 3.08, 1.08], [6.1, 0.39, 6.19], [5.21, 0.01, 9.35], [7.36, 7.98, 2.75], [0.77, 2.59, 0.84], [5.2, 0.02, 3.49], [5.98, 7.74, 5.38], [1.3, 5.93, 3.38], [1.9, 6.52, 8.76], [0.27, 4.04, 8.24], [3.0, 10.12, 6.81], [8.93, 1.44, 6.09], [7.95, 10.17, 4.28], [10.64, 1.23, 8.27], [0.71, 9.3, 7.63], [0.04, 2.57, 3.98], [9.85, 8.07, 1.85], [2.82, 8.61, 4.01], [3.85, 0.87, 1.1], [7.24, 10.43, 0.77], [6.51, 2.94, 5.8], [9.21, 7.18, 4.83], [3.42, 8.7, 9.65], [9.05, 6.1, 10.52], [5.38, 5.08, 6.43], [9.87, 10.61, 2.64], [6.36, 2.45, 0.05], [4.66, 8.77, 1.76], [0.89, 6.64, 5.85], [7.34, 5.12, 4.35], [7.72, 2.06, 3.5], [4.32, 5.93, 3.7], [5.21, 2.43, 8.11]], "Sn": [[7.09, 1.73, 7.35], [4.19, 3.56, 6.75], [10.28, 5.56, 4.24], [10.21, 8.14, 6.52], [6.21, 6.66, 3.74], [2.03, 2.53, 4.48], [5.3, 6.93, 7.27], [2.98, 5.14, 9.96], [4.57, 7.61, 0.09], [3.41, 10.1, 2.67], [4.63, 1.82, 10.07], [4.33, 4.53, 2.15], [0.14, 6.75, 9.91], [10.17, 2.74, 7.0], [2.68, 6.7, 4.64], [7.55, 3.9, 2.54], [7.53, 4.68, 6.33], [9.24, 8.81, 3.6], [5.79, 1.69, 4.37], [9.36, 1.11, 4.15], [10.62, 9.72, 0.98], [1.43, 5.26, 7.25], [8.06, 1.44, 0.17], [6.86, 9.57, 9.59]], "Zn": [[9.72, 10.16, 8.55], [10.48, 4.16, 1.18], [8.12, 7.25, 1.02], [2.44, 8.42, 7.96], [4.72, 10.33, 7.46], [7.07, 9.32, 5.92], [2.79, 10.3, 10.41], [0.65, 1.96, 9.85], [8.28, 6.96, 8.88], [1.75, 0.65, 7.62], [1.89, 9.89, 5.21], [2.44, 2.13, 1.42], [6.42, 9.73, 2.35]]}}, "density": {"method": "The volume that VASP's r²SCAN+rVV10 gave after the learned potential's quench.", "known_error": "It was 4% from the measured density (root mean square) in 45 oxide glasses and dense films.", "g_per_cm3": 6.32}, "thermal_conductivity": {"method": "Calculated by the harmonic theory of Allen and Feldman, in r²SCAN+rVV10 without spin, by our plane-wave PAW DFT code. That relaxed the cell's atoms again at its volume, to 0.003 eV/Å, and found its force constants by perturbation theory, at 500 eV and Γ. They were interpolated to 4×4×4 wavevectors, with the long-ranged forces of the Born charges. A mode's diffusivity sums its couplings to the others by the heat flux, and we gave that sum's delta function a Gaussian's standard deviation of 1 meV, which is four spacings of the lower half of the modes. The modes have Bose–Einstein statistics, and the structure is frozen at every temperature. Anharmonicity, the long free paths of sound waves, any electrons' heat and a film's interfaces are left out.", "known_error": "It usually reads low, and it failed its check on films. For about 55 bulk oxide glasses at room temperature, it gave a median 0.8 of the measured value, and 0.65 to 1.1 for eight in ten. About a quarter of those were measured as diffusivities, which we multiplied by our own heat capacities. For 19 oxide and nitride films the median was 0.8 too, but that range was 0.5 to 1.6, and it predicted the changes between one laboratory's films no better than assuming none. In–Zn and In–Ga–Zn oxides read 0.45 to 0.75, and no oxide of Hf or Zr could be checked. Other temperatures are nearly unchecked, and the cold values can be much lower still, as Si₃N₄'s was at 100 K.", "at_300_k_w_per_m_k": 0.775, "along_x_y_and_z_at_300_k_w_per_m_k": [0.821, 0.753, 0.75], "by_temperature_w_per_m_k": {"100 K": 0.43, "150 K": 0.566, "200 K": 0.661, "250 K": 0.728, "300 K": 0.775, "400 K": 0.833, "500 K": 0.865, "600 K": 0.884}}, "dielectric_response": {"method": "Perturbation theory in r²SCAN+rVV10 by our DFT code, on a shifted 2×2×2 mesh, with the ions' part from the harmonic modes at Γ. One soft mode can dominate that part in a cell.", "known_error": "These weren't themselves checked against measurements. In 356 oxide cells both constants were a median 2% above those of a method in VASP, whose static constant erred by about 25% against measured oxides. That one was 1.6 to 1.8 times too high for five of nine films with much La or Zr, and only 0.4 to 0.6 of the four highest measured constants, those of Nb₂O₅, SrTa₂O₆, LaLuO₃ and a bismuth borate.", "electronic_dielectric_constant": 4.29, "static_dielectric_constant": 17.9, "mean_born_charges_e": {"O": -2.06, "Sn": 4.05, "Zn": 2.2}}, "notes_on_the_results": {"remarks": ["1 of the 6 melts showed Bragg peaks at first, and ended amorphous only when cooled again, faster."]}, "run_times": ["r²SCAN+rVV10 relaxation, perturbation theory with a field and Allen–Feldman sums in our DFT code (98 atoms): 635 s on 16 vCPUs (AMD EPYC)."]}